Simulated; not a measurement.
{"formula": "FeC6O4Cl2·3H2O", "space_group": "C2/c", "property": "Bader charges", "method": {"name": "r²SCAN+U+rVV10 (U = 2.5 eV on Fe), with Bader's analysis of the density", "program": "our DFT code", "known_error": "In our tests on over 100 crystals, our DFT code's and VASP's mean charges of an element differed by 0.01 e in the median, and by about 0.3 e at most, in perchlorates, where our DFT code's match a calculation with all the electrons."}, "notes": ["Sites are numbered by element in the order of the structure's list, and are given only where an element's atoms differ by 0.05 e or more.", "A Bader charge is not an oxidation state: in a salt it's usually smaller, and in an alloy it also counts how the atoms share the space.", "Our own script averages the atoms' charges, and gives any maximum of the density on a bond between two like atoms of a non-metal or metalloid to those atoms.", "The remaining notes are on the crystal's structure and ground state.", "In our tests on oxides, the gap in r²SCAN with a U missed measured ones by 0.5 eV on average, and was about as often too wide as too narrow.", "r²SCAN+U+rVV10 can choose the wrong magnetic order, or give one to a crystal that really has none."], "caution": "The crystal's structure or ground state is in some doubt; see the notes after the results.", "structure": {"cell": {"a": 4.81, "b": 14.031, "c": 13.687, "beta": 93.44}, "sites": [["Fe", "4e", 0, 0.1142, 0.25], ["H", "8f", 0.1235, 0.1972, 0.7911], ["H", "8f", 0.1082, 0.4823, 0.8459], ["H", "8f", 0.183, 0.0608, 0.6974], ["C", "8f", 0.0337, 0.3212, 0.4826], ["C", "8f", 0.0581, 0.2459, 0.4167], ["C", "8f", 0.2046, 0.3251, 0.5683], ["O", "4e", 0, 0.8436, 0.25], ["O", "8f", 0.1064, 0.2298, 0.1565], ["O", "8f", 0.1797, 0.3831, 0.6378], ["O", "8f", 0.2138, 0.0064, 0.1818], ["Cl", "8f", 0.2271, 0.4042, 0.0395]], "relaxed_in": "r²SCAN+U+rVV10 (U = 2.5 eV on Fe)", "starting_structure": "a measured one from the Crystallography Open Database"}, "values": {"mean_charges_e": {"Fe": 1.59, "H": 0.64, "C": 0.62, "O": -1.24, "Cl": -0.22}, "charges_of_unlike_sites_e": {"C1": 0.09, "C2": 0.88, "C3": 0.88}, "mean_basin_volumes_Å3": {"Fe": 9.8, "H": 1.8, "C": 7.7, "O": 15.7, "Cl": 26.3}}, "ground_state": {"method": "r²SCAN+U+rVV10", "program": "our DFT code", "energy_above_hull_meV_per_atom": 200, "magnetic_order": "ferromagnetic", "kind_of_order_is_decided_in_this_method": false}, "notes_on_the_results": {"notes": ["The remaining notes are on the crystal's structure and ground state.", "Its volume ends 6% smaller than in the measured structure from which it began. The calculation leaves out thermal and zero-point expansion.", "The magnetic order is undecided, since the lowest states are too close to rank with confidence."]}, "run_times": {"this_property": ["Our DFT code, r²SCAN+U+rVV10 single point with Bader charges (44 atoms, 96 k-points, spin-polarised): 1.9 min on 16 vCPUs (AMD EPYC)."]}}